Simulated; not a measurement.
{"formula": "LaMo6Se8", "space_group": "R-3", "property": "surface energy and work function", "of": {"face": "(1 0 -1 1)", "termination": "half a plane of La, with Se at 0.82 Å beneath it as cut"}, "method": {"name": "r²SCAN on a slab", "program": "dft", "known_error": "In our r²SCAN tests, work functions were 0.2 eV too low on average and up to 0.7 (37 faces of 16 crystals), and five elements' mean surface energies within 21% of measurement; compounds' are untested."}, "notes": ["The surface stress is rough: in our test on one face of a metal, it went from 0.8 to 1.9 N/m with the mesh and the thickness.", "The cut leaves half of one plane on each side, and a face that ends in a whole plane can have very different values.", "The cut breaks 8.6 La–Se (2.93 to 3.18 Å) and 4.3 Mo–Se (2.78 Å) bonds per nm², for the two new faces together.", "The slab is bare and stoichiometric. A learned potential (PET-OMat) chose its cut and starting positions, from which r²SCAN relaxed it. A reconstruction may have been missed, and no other thickness was tried."], "caution": "Some of these results are doubtful; see the notes after them.", "structure": {"cell": {"a": 9.575, "c": 12.071}, "sites": [["La", "3a", 0, 0, 0], ["Mo", "18f", 0.0149, 0.1671, 0.4086], ["Se", "6c", 0, 0, 0.2431], ["Se", "18f", 0.0001, 0.6285, 0.7491]], "relaxed_in": "r²SCAN", "starting_structure": "a calculated one from the Materials Project", "slab": {"atoms": 60, "thickness_A": 13.7, "surface_cell": {"a": 6.84, "b": 13.67, "gamma": 88.9}}}, "values": {"surface_energy_J_per_m2": 0.53, "work_function_eV": 4.53, "tensile_surface_stress_averaged_over_directions_N_per_m": -1.7, "outer_atoms_move_out_from_slab_middle_A": {"La": -1.58}}, "ground_state": {"method": "r²SCAN", "program": "dft", "energy_above_hull_meV_per_atom": 0, "magnetic_order": "ferromagnetic", "kind_of_order_is_decided_in_this_method": false}, "notes_on_the_results": {"notes": ["Relaxing moves La atoms by up to 1.7 Å, so the values are of a face that has rearranged, and may no longer end as it was cut.", "The slab loses the crystal's weak moments, of up to 0.06 μB, so its energy is counted from the crystal without them. A run can lose moments even where they would lower its energy, so a slab with moments may be lower.", "The remaining notes are on the crystal's structure and ground state.", "The magnetic order is undecided, since no order with opposed spins was tried. DFT often gives a metal weak moments that the real one lacks, so this one's may not be real.", "The ground state's Fermi level lies about 0.2 eV below a gap of about 0.9 eV, with 1 hole between them for every 15 atoms."]}, "run_times": {"this_property": ["The learned potential PET-OMat, first guess at the structure, which DFT may not use (15 atoms): 9 s on 4 vCPUs (AMD EPYC).", "The learned potential PET-OMat, screening and relaxations of candidate slabs, 3 runs (at most 96 atoms): from 1.8 min (1 face) to 7.8 min (15 faces) on 16 vCPUs (AMD EPYC), summing to 12 min.", "r²SCAN relaxation in a fixed cell, 5 runs (spin-polarised, cell with vacuum): from 3.3 min to 10 min (both of those: 45 atoms, 24 k-points, 6 steps) on 16 vCPUs (AMD EPYC), summing to 31 min.", "r²SCAN single point, 11 runs: from 60 s (15 atoms, 672 k-points) to 5.7 min (45 atoms, 48 k-points, spin-polarised, cell with vacuum) on 16 vCPUs (AMD EPYC), summing to 28 min.", "Together these used 19 vCPU-hours.", "These runs were for 3 cuts of its faces together."]}}